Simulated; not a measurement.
{"formula": "CdICl2", "space_group": "P-1", "property": "refractive index and optical absorption", "method": {"name": "r²SCAN+rVV10 by independent particles, moved to HSE06's gap, without excitons, local fields, phonons or spin–orbit coupling", "program": "dft", "known_error": "In our tests on 54 crystals with direct gaps over 1.2 eV, it missed the refractive index measured below the gap by 3% on average, while Abbe numbers were about a quarter too high, and absorption near the edge was often only half the measured."}, "notes": ["Local fields would lower the index and the absorption most for light polarised perpendicular to its layers. In our tests on four layered semiconductors, that index less the one within the layers was 0.2 to 0.6 too high, so a large birefringence may be half the real one, and a small one many times too small or of the wrong sign. If p, d or f levels of I form a band edge, spin–orbit coupling mixes them, which can brighten a weak or forbidden transition, though not one that parity forbids, and can shrink the spread between polarisations.", "The onsets share the error of HSE06's gap. In our tests on 31 oxides and halides of Zn, Cd, Ga, In, Ge, Sn or Sb, HSE06's gap was nearly always narrower than the measured one, by 0.55 eV on average.", "Coordinates of k are in the reciprocal axes of the conventional cell."], "caution": "Some of these results are doubtful; see the notes after them.", "values": {"refractive_index_at_long_wavelengths": 2.0, "electronic_permittivity": 3.99, "refractive_index_at_589_nm": 2.04, "refractive_index_at_589_nm_by_polarisation": {"at 25° from a": 1.79, "at 10° from c": 1.83, "at 22° from b": 2.43}, "birefringence_at_long_wavelengths": 0.489, "birefringence_at_589_nm": 0.633, "abbe_number": null, "onset_of_direct_absorption_at_1_per_μm_eV": 1.51, "onset_above_band_gap_eV": 0.01, "onset_of_direct_absorption_at_10_per_μm_eV": 2.84, "direct_absorption_at_589_nm_per_μm": 2.8, "efficiency_of_an_ideal_solar_cell_0.5_μm_thick_by_direct_absorption_percent": 30.6}, "structure": {"cell": {"a": 3.978, "b": 6.378, "c": 9.872, "alpha": 98.76, "beta": 94.35, "gamma": 90.06}, "sites": [["Cd", "2i", 0.2479, 0.2501, 0.0006], ["I", "2i", 0.11, 0.8034, 0.5114], ["Cl", "2i", 0.2246, 0.5506, 0.8512], ["Cl", "2i", 0.2803, 0.9471, 0.1474]], "relaxed_in": "r²SCAN+rVV10", "starting_structure": "a calculated one from the Alexandria database"}, "ground_state": {"method": "r²SCAN+rVV10", "program": "dft", "energy_above_hull_meV_per_atom": 61, "magnetic_order": "none"}, "notes_on_the_results": {"notes": ["Every transition is moved up by 0.71 eV, which makes the least direct gap 1.51 eV, as in HSE06. That is also its band gap, to within 0.02 eV.", "The transition across r²SCAN+rVV10's least direct gap, at the zone-boundary point k = (0, 0.5, 0), is weak: its Kane energy 2|p|²/m is 0.23 eV, as a mean over polarisations. No transition at that point up to 3.0 eV higher has a mean Kane energy of 1 eV.", "Some polarisation reaches 1 per μm at 1.51 eV, and at 4.07 eV all of them do, a spread of 2.56 eV. The first polarisation lies at 17° from b and the last at 32° from c, 84° apart.", "Up to 9 eV, the mean ε₂, smoothed by 0.1 eV, has 5 peaks, of which the lowest in energy and the most prominent are 0.93 at 1.6 eV, 1.2 at 2.9 eV, 2.4 at 6.7 eV and 6.2 at 8.6 eV.", "Light of 589 nm lies above the direct gap, so the index there is the real part of a complex one, which we haven't tested and which can change fast with the wavelength. The mean index rises by 0.0478 from 656 to 486 nm, for an Abbe number of 21.7, which doesn't count, since the crystal absorbs at or near those wavelengths.", "Sunlight (AM1.5G) offers 28.9 mA/cm² above the band gap of 1.50 eV, of which a film 500 nm thick on a mirror, with no reflection at its front, absorbs 27.6. With only the radiative loss of a perfect absorber with that gap, a film's efficiency would be 30.6%.", "Spin–orbit coupling, which is left out, narrows the least direct gap by 0.08 eV, and may move the onsets by as much.", "The remaining notes are on the crystal's structure and ground state.", "At its size, the gap in r²SCAN+rVV10 is typically 20 to 40% too narrow, by our tests, and can be under half the real one."]}, "run_times": {"this_property": ["HSE06 single point with band energies (8 atoms, 72 k-points, bands at 5 k-points): 13 s on 16 vCPUs (AMD EPYC).", "r²SCAN+rVV10 single point with independent-particle optics (8 atoms, 144 k-points, 72-point k-mesh for the optics, 95 bands, k·p interpolation between the k-points): 42 s on 16 vCPUs (Intel Xeon).", "r²SCAN+rVV10 single point with independent-particle optics (8 atoms, 144 k-points, 1 k-point for the optics, 14 empty bands): 20 s on 16 vCPUs (Intel Xeon).", "Together these used 20 vCPU-minutes."]}}